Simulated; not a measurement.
{"material": "amorphous Hf₆₈Ba₁₉Al₁₃ oxynitride with 31% N", "nominal_atomic_percent": {"Al": 5.18, "Ba": 7.57, "Hf": 27.08, "N": 18.65, "O": 41.52}, "how_its_cells_were_made": "The learned potential PET-MAD-S 1.6 cooled 6 melts of about 101 atoms (starting temperature 4400 to 4500 K) at 97 to 99 K/ps, with its pressure corrected to DFT's, to 45% of their starting temperature, and then to 300 K in a few ps. VASP, in r²SCAN+rVV10 without spin, then relaxed each glass's atoms and volume at 0 K. Springs kept the hot anions from pairing. So fast a quench leaves more disorder than a real glass has, and the composition may really crystallise or unmix.", "cell": "Number 1 of 6. One cell's values scatter about the glass's.", "atoms_in_the_cell": {"Al": 5, "Ba": 8, "Hf": 28, "N": 19, "O": 43}, "structure": {"method": "A learned potential's quench, last relaxed in r²SCAN+rVV10 by our DFT code.", "cubic_cell_side_angstrom": 11.547, "positions_angstrom": {"Al": [[1.27, 2.88, 8.72], [7.54, 4.69, 3.8], [3.87, 2.61, 2.11], [2.58, 7.57, 6.66], [1.17, 10.22, 5.58]], "Ba": [[7.12, 1.57, 6.32], [9.28, 1.53, 1.4], [4.87, 4.8, 7.8], [7.73, 6.41, 9.99], [2.27, 5.22, 3.78], [5.49, 6.08, 1.17], [11.16, 7.93, 8.87], [5.5, 10.72, 0.47]], "Hf": [[1.16, 9.95, 0.12], [4.46, 1.12, 8.64], [10.32, 0.32, 7.73], [1.81, 10.9, 8.77], [8.48, 4.95, 6.53], [3.43, 7.84, 10.17], [10.38, 4.59, 3.11], [2.04, 0.07, 2.95], [3.03, 1.94, 5.36], [11.44, 9.22, 2.89], [2.68, 4.73, 10.67], [9.13, 10.4, 4.56], [5.66, 2.69, 11.4], [2.16, 1.45, 11.06], [11.43, 6.78, 0.89], [3.27, 8.63, 2.35], [9.01, 9.28, 0.78], [5.31, 7.02, 4.98], [5.15, 9.34, 7.99], [10.66, 7.29, 5.31], [11.03, 4.34, 10.76], [7.72, 7.93, 6.7], [5.38, 10.44, 4.5], [7.99, 2.64, 9.61], [8.31, 7.38, 3.19], [7.88, 10.59, 9.15], [11.42, 2.11, 5.43], [0.34, 4.87, 6.75]], "N": [[10.43, 7.3, 2.73], [6.59, 6.21, 3.46], [0.82, 6.91, 6.64], [8.49, 8.52, 4.86], [11.11, 9.41, 4.9], [9.4, 10.14, 2.6], [7.12, 8.76, 8.44], [1.54, 3.35, 5.94], [9.48, 6.76, 6.97], [1.19, 3.16, 10.72], [1.35, 0.63, 4.92], [6.69, 6.25, 6.4], [11.35, 4.81, 1.33], [8.04, 10.43, 11.13], [8.59, 1.04, 8.54], [2.44, 1.4, 8.93], [0.82, 0.03, 10.6], [5.59, 8.9, 5.86], [1.83, 9.13, 9.94]], "O": [[11.49, 5.5, 4.64], [7.98, 4.23, 8.31], [0.02, 1.88, 7.76], [6.69, 4.34, 11.06], [2.48, 9.22, 6.14], [3.65, 6.3, 5.85], [10.95, 2.72, 3.59], [2.5, 1.59, 1.66], [10.23, 6.28, 10.81], [2.6, 4.18, 8.74], [4.24, 5.91, 10.21], [3.58, 3.05, 3.78], [9.67, 10.07, 8.36], [7.2, 11.22, 4.57], [7.29, 1.61, 11.27], [11.53, 4.45, 8.7], [3.79, 3.85, 0.72], [3.87, 7.95, 0.62], [10.21, 3.78, 6.19], [1.32, 8.09, 1.71], [1.48, 6.25, 10.99], [9.58, 3.08, 10.79], [5.12, 9.51, 2.85], [3.91, 7.06, 3.32], [5.45, 2.03, 1.75], [3.7, 7.74, 8.09], [3.93, 0.28, 4.24], [5.87, 2.55, 9.18], [9.86, 0.56, 5.77], [2.86, 10.47, 1.25], [4.9, 9.11, 10.02], [9.0, 5.74, 4.38], [4.45, 1.97, 6.76], [0.37, 11.04, 1.98], [7.35, 3.77, 5.25], [1.92, 9.69, 3.65], [6.08, 11.28, 8.32], [3.68, 10.81, 8.1], [8.53, 3.94, 2.57], [4.27, 1.18, 10.8], [7.8, 7.75, 1.2], [0.53, 10.67, 7.29], [10.9, 8.88, 0.18]]}}, "density": {"method": "The volume that VASP's r²SCAN+rVV10 gave after the learned potential's quench.", "known_error": "It was 4% from the measured density (root mean square) in 45 oxide glasses and dense films.", "g_per_cm3": 7.75}, "thermal_conductivity": {"method": "Calculated by the harmonic theory of Allen and Feldman, in r²SCAN+rVV10 without spin, by our plane-wave PAW DFT code. That relaxed the cell's atoms again at its volume, to 0.003 eV/Å, and found its force constants by perturbation theory, at 500 eV and Γ. They were interpolated to 4×4×4 wavevectors, with the long-ranged forces of the Born charges. A mode's diffusivity sums its couplings to the others by the heat flux, and we gave that sum's delta function a Gaussian's standard deviation of 1 meV, which is four spacings of the lower half of the modes. The modes have Bose–Einstein statistics, and the structure is frozen at every temperature. Anharmonicity, the long free paths of sound waves, any electrons' heat and a film's interfaces are left out.", "known_error": "It usually reads low, and it failed its check on films. For about 55 bulk oxide glasses at room temperature, it gave a median 0.8 of the measured value, and 0.65 to 1.1 for eight in ten. About a quarter of those were measured as diffusivities, which we multiplied by our own heat capacities. For 19 oxide and nitride films the median was 0.8 too, but that range was 0.5 to 1.6, and it predicted the changes between one laboratory's films no better than assuming none. In–Zn and In–Ga–Zn oxides read 0.45 to 0.75, and no oxide of Hf or Zr could be checked. Other temperatures are nearly unchecked, and the cold values can be much lower still, as Si₃N₄'s was at 100 K.", "at_300_k_w_per_m_k": 0.581, "along_x_y_and_z_at_300_k_w_per_m_k": [0.565, 0.578, 0.602], "by_temperature_w_per_m_k": {"100 K": 0.32, "150 K": 0.413, "200 K": 0.486, "250 K": 0.541, "300 K": 0.581, "400 K": 0.633, "500 K": 0.663, "600 K": 0.68}}, "dielectric_response": {"method": "Perturbation theory in r²SCAN+rVV10 by our DFT code, on a shifted 2×2×2 mesh, with the ions' part from the harmonic modes at Γ. One soft mode can dominate that part in a cell.", "known_error": "These weren't themselves checked against measurements. In 356 oxide cells both constants were a median 2% above those of a method in VASP, whose static constant erred by about 25% against measured oxides. That one was 1.6 to 1.8 times too high for five of nine films with much La or Zr, and only 0.4 to 0.6 of the four highest measured constants, those of Nb₂O₅, SrTa₂O₆, LaLuO₃ and a bismuth borate.", "electronic_dielectric_constant": 4.45, "static_dielectric_constant": 17.0, "mean_born_charges_e": {"Al": 2.85, "Ba": 2.85, "Hf": 4.41, "N": -2.94, "O": -2.43}}, "run_times": ["r²SCAN+rVV10 relaxation, perturbation theory with a field and Allen–Feldman sums in our DFT code (103 atoms): 959 s on 16 vCPUs (AMD EPYC)."]}